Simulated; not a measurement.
{"formula": "Ba2YScO5", "space_group": "Cmc2_1", "property": "relaxed structure and formation energy", "method": {"name": "r²SCAN", "program": "dft", "known_error": "On oxides and halides in our tests, it missed measured formation enthalpies by 0.07 eV per atom and volumes by 1% on average. Its competing phases and elements may have used any of our builds. Put on one zero, their energies agreed within 0.13 meV per atom in nine of ten, but about one magnetic run in fifty ended in another state."}, "notes": ["A learned potential took the relaxation's first steps, and DFT finished it. No distortion of lower symmetry was looked for, except any that an order of spins or orbitals brings, so the crystal may be unstable against one.", "The hull is built from a list of measured and predicted phases of these elements, in the same method. Most of those were relaxed by a learned potential and then loosely by DFT, which in a few left the potential's cell as it was.", "In our tests the cohesive energies of 22 transition metals missed by 0.4 eV per atom on average, and a compound carries its elements' errors in proportion.", "A label such as Ba1 counts that element's sites, in the structure's order.", "Our list of phases has no other structure of this formula, so none was compared.", "The gap in r²SCAN is typically 20 to 30% too narrow, by our tests."], "values": {"formation_energy_eV_per_atom": -3.372, "energy_above_hull_meV_per_atom": 56, "cohesive_energy_eV_per_atom": 6.31, "band_gap_eV": 3.7, "gap_is_direct": false, "least_direct_gap_eV": 3.76, "density_g_per_cm3": 5.45, "volume_Å3_per_atom": 16.55, "magnetic_order": "none", "dimensions_of_bonding": 3, "is_polar": true, "nearest_neighbours_Å": {"Sc–O": 1.96, "Y–O": 2.27, "Ba–O": 2.57}, "neighbours": {"Ba1": "8 O (6 at 2.57 to 2.86 and 2 at 3.36 Å)", "Ba2": "7 O at 2.66 to 2.95 Å [1 more O at 3.49 Å]", "Y": "6 O at 2.27 to 2.34 Å [YO₆ octahedron, angles 78 to 102°]", "Sc": "5 O at 1.96 to 2.25 Å [ScO₅ trigonal bipyramid]", "O1": "2 Sc at 2.03 Å (124° apart), 1 Y at 2.32 Å and 1 Ba at 2.77 Å", "O2": "2 Y at 2.34 Å (100° apart) and 3 Ba (1 at 2.57 and 2 at 2.77 Å)", "O3": "1 Sc at 2.25 Å, 2 Y at 2.31 Å and 3 Ba (1 at 2.72 and 2 at 3.36 Å)", "O4": "1 Sc at 2.17 Å, 1 Y at 2.27 Å and 4 Ba (2 at 2.86 and 2 at 2.95 Å)", "O5": "1 Sc at 1.96 Å and 4 Ba (2 at 2.66 and 2 at 2.67 Å)"}, "shortest_distances_of_other_pairs_Å": {"Y–Sc": 3.32, "Ba–Y": 3.45, "Ba–Sc": 3.52, "Ba–Ba": 3.59, "Y–Y": 3.59, "Sc–Sc": 3.59}, "lowest_mixture_of_other_formulas": [{"formula": "BaYScO4", "space_group": "Pnma", "share_of_atoms": 0.778, "formation_energy_eV_per_atom": -3.619, "structure_is_by_analogy": true}, {"formula": "BaO", "space_group": "Fm-3m", "share_of_atoms": 0.222, "formation_energy_eV_per_atom": -2.759, "structure_is_from": "the Materials Project"}], "energy_above_that_mixture_meV_per_atom": 56}, "structure": {"cell": {"a": 3.592, "b": 14.091, "c": 11.772}, "sites": [["Ba", "4a", 0, 0.0973, 0], ["Ba", "4a", 0, 0.1484, 0.3824], ["Y", "4a", 0, 0.2147, 0.6642], ["Sc", "4a", 0, 0.4754, 0.23], ["O", "4a", 0, 0.0504, 0.6549], ["O", "4a", 0, 0.2772, 0.0373], ["O", "4a", 0, 0.3215, 0.2793], ["O", "4a", 0, 0.375, 0.686], ["O", "4a", 0, 0.4906, 0.8917]], "relaxed_in": "r²SCAN", "before_relaxation": {"source": "a calculated one from the Alexandria database", "space_group": "Cmc2_1", "cell": {"a": 3.641, "b": 14.105, "c": 12.143}, "sites": [["Ba", "4a", 0, 0.0918, 0], ["Ba", "4a", 0, 0.1516, 0.3685], ["Y", "4a", 0, 0.215, 0.65], ["Sc", "4a", 0, 0.4727, 0.2261], ["O", "4a", 0, 0.0498, 0.6517], ["O", "4a", 0, 0.2757, 0.0246], ["O", "4a", 0, 0.3192, 0.262], ["O", "4a", 0, 0.3752, 0.6786], ["O", "4a", 0, 0.4918, 0.8833]]}}, "notes_on_the_results": {"notes": ["Through its 8 O, Ba1 shares faces with 2 Ba, edges with 4 Ba, 3 Y and 4 Sc, and corners with 4 Ba and 3 Y. Through its 7 O, Ba2 shares faces with 2 Ba, edges with 4 Ba, 3 Y and 2 Sc, and corners with 4 Ba, 2 Y and 1 Sc. Through its 6 O, Y shares edges with 6 Ba, 2 Y and 2 Sc, and corners with 5 Ba and 1 Sc. Through its 5 O, Sc shares edges with 6 Ba and 2 Y, and corners with 1 Ba, 1 Y and 2 Sc (Sc–O–Sc 124°).", "The formation energy is relative to bcc Ba, hcp Y (ferromagnetic in r²SCAN, unlike the real metal; the moments lower that metal by about 40 meV per Y atom), hcp Sc (ferromagnetic in r²SCAN, unlike the real metal; the moments lower that metal by about 40 meV per Sc atom) and O₂ molecules.", "No moments survive from a start with parallel spins.", "The band gap is indirect, from Γ to the zone-boundary point k = (0, 1, 0). The least direct gap lies at the zone-boundary point k = (0, 1, 0). Here k is in the reciprocal axes of the conventional cell."]}, "run_times": {"relaxation_and_ground_state": ["The learned potential PET-MAD, first guess at the structure, which DFT may not use (18 atoms): 15 s on 4 vCPUs (Intel Xeon).", "r²SCAN single point, 2 runs (18 atoms): 39 s (40 k-points, spin-polarised) and 54 s (180 k-points) on 4 vCPUs (AMD EPYC).", "r²SCAN relaxation (18 atoms, 40 k-points, 6 steps): 14 s on 16 vCPUs (AMD EPYC).", "r²SCAN single point with band energies (18 atoms, 40 k-points, bands at 67 k-points): 13 s on 16 vCPUs (AMD EPYC).", "r²SCAN single point with band energies (18 atoms, 40 k-points, bands at 17 k-points): 25 s on 4 vCPUs (AMD EPYC).", "Together these used 16 vCPU-minutes."]}}